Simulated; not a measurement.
{"formula": "CaNi2Sn3", "space_group": "C2/m", "property": "Bader charges", "method": {"name": "r²SCAN, with Bader's analysis of the density", "program": "our DFT code", "known_error": "In our tests on over 100 crystals, our DFT code's and VASP's mean charges of an element differed by 0.01 e in the median, and by about 0.3 e at most, in perchlorates, where our DFT code's match a calculation with all the electrons."}, "notes": ["Sites are numbered by element in the order of the structure's list, and are given only where an element's atoms differ by 0.05 e or more.", "A Bader charge is not an oxidation state: in a salt it's usually smaller, and in an alloy it also counts how the atoms share the space.", "Our own script averages the atoms' charges, and gives any maximum of the density on a bond between two like atoms of a non-metal or metalloid to those atoms.", "Electrons between the atoms, as in an electride, count as an atom's unless the density has a maximum there.", "The values leave out spin–orbit coupling."], "values": {"mean_charges_e": {"Ca": 1.4, "Ni": -0.56, "Sn": -0.09}, "charges_of_unlike_sites_e": {"Ni1": -0.62, "Ni2": -0.5, "Ni3": -0.57, "Sn1": -0.26, "Sn2": 0.03, "Sn3": -0.04, "Sn4": -0.13, "Sn5": -0.12}, "mean_basin_volumes_Å3": {"Ca": 14.6, "Ni": 17.2, "Sn": 24.4}}, "structure": {"cell": {"a": 16.94, "b": 4.286, "c": 10.686, "beta": 108.96}, "sites": [["Ca", "2a", 0, 0, 0], ["Ca", "4i", 0.1541, 0, 0.7031], ["Ni", "4i", 0.1971, 0, 0.1167], ["Ni", "4i", 0.3629, 0, 0.5692], ["Ni", "4i", 0.4852, 0, 0.2311], ["Sn", "2d", 0, 0.5, 0.5], ["Sn", "4i", 0.0444, 0, 0.3408], ["Sn", "4i", 0.2274, 0, 0.3797], ["Sn", "4i", 0.3346, 0, 0.062], ["Sn", "4i", 0.3734, 0, 0.8193]], "relaxed_in": "r²SCAN", "starting_structure": "a calculated one from the Alexandria database"}, "ground_state": {"method": "r²SCAN", "program": "our DFT code", "energy_above_hull_meV_per_atom": 105, "magnetic_order": "none"}, "run_times": {"this_property": ["Our DFT code, r²SCAN single point with Bader charges (18 atoms, 288 k-points): 51 s on 16 vCPUs (Intel Xeon)."]}}